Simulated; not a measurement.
{"formula": "BaAlF5", "space_group": "P2_1", "property": "Raman spectrum", "method": {"name": "harmonic modes at Γ, from force constants, Born charges and Raman tensors by perturbation theory in r²SCAN, with Placzek's formula for a powder's areas at 532 nm and 300 K, off resonance", "program": "The DFT code, with our own scripts for the modes, their symmetries and their areas", "known_error": "In our tests on 40 insulators, half of 110 measured Raman lines were met within 1.4%, and nine in ten within 7%; the line of largest area was the one that is measured strongest in 8 of 10 crystals (whose spectra we took from memory), and no efficiency was set against a measured one."}, "notes": ["Strongest means of largest area. Widths aren't calculated, and a narrow line may stand taller.", "Only a few kinds of bond are examined in naming a mode's motion, so it may also stretch others.", "Stability away from Γ wasn't calculated.", "The remaining notes are on the crystal's structure and ground state.", "A real form can lie above another if it is made at high pressure or temperature. DFT can also misrank two forms, as r²SCAN puts rutile above anatase, and hcp Co above bcc.", "The gap of a halide in r²SCAN is typically 25 to 35% too narrow, by our tests."], "caution": "Some of these results are doubtful; see the notes after them.", "structure": {"cell": {"a": 5.257, "b": 9.672, "c": 7.383, "beta": 91.17}, "sites": [["Ba", "2a", 0.0147, 0, 0.387], ["Ba", "2a", 0.4856, 0.3459, 0.1401], ["Al", "2a", 0.017, 0.6308, 0.0758], ["Al", "2a", 0.4745, 0.2356, 0.6311], ["F", "2a", 0.0128, 0.7593, 0.9019], ["F", "2a", 0.0475, 0.5141, 0.2585], ["F", "2a", 0.2, 0.2453, 0.7953], ["F", "2a", 0.2306, 0.5331, 0.9424], ["F", "2a", 0.2496, 0.0497, 0.0307], ["F", "2a", 0.2475, 0.252, 0.448], ["F", "2a", 0.2735, 0.7369, 0.5279], ["F", "2a", 0.2949, 0.7296, 0.1749], ["F", "2a", 0.4407, 0.0555, 0.6376], ["F", "2a", 0.4882, 0.4171, 0.6588]], "relaxed_in": "r²SCAN", "starting_structure": "a measured one from the Crystallography Open Database"}, "values": {"lines_allowed_by_symmetry": 81, "strongest_line_cm-1": 504, "strongest_line_percent_of_area": 15, "strongest_line_efficiency_1e-9_per_cm_per_sr": 4.1, "total_efficiency_1e-9_per_cm_per_sr": 27, "lines": [{"frequency_cm-1": 42, "symmetry": "A", "area_percent_of_strongest": null, "kinetic_energy_and_motion": "F 55%, Ba 41%"}, {"frequency_cm-1": 52, "symmetry": "B", "area_percent_of_strongest": 10, "kinetic_energy_and_motion": "F 51%, Ba 44%"}, {"frequency_cm-1": 56, "symmetry": "A", "area_percent_of_strongest": 16, "kinetic_energy_and_motion": "F 47%, Ba 45%"}, {"frequency_cm-1": 60, "symmetry": "B", "area_percent_of_strongest": 11, "kinetic_energy_and_motion": "F 74%, Ba 24%"}, {"frequency_cm-1": 64, "symmetry": "A", "area_percent_of_strongest": 12, "kinetic_energy_and_motion": "F 66%, Ba 29%"}, {"frequency_cm-1": 71, "symmetry": "A", "area_percent_of_strongest": 4, "kinetic_energy_and_motion": "Ba 63%, F 34%"}, {"frequency_cm-1": 74, "symmetry": "B", "area_percent_of_strongest": 2, "kinetic_energy_and_motion": "Ba 71%, F 28%"}, {"frequency_cm-1": 76, "symmetry": "A", "area_percent_of_strongest": 7, "kinetic_energy_and_motion": "Ba 61%, F 32%"}, {"frequency_cm-1": 83, "symmetry": "A", "area_percent_of_strongest": 4, "kinetic_energy_and_motion": "Ba 88%"}, {"frequency_cm-1": 87, "symmetry": "A", "area_percent_of_strongest": 5, "kinetic_energy_and_motion": "Ba 78%, F 19%"}, {"frequency_cm-1": 87, "symmetry": "B", "area_percent_of_strongest": 10, "kinetic_energy_and_motion": "Ba 57%, F 41%"}, {"frequency_cm-1": 95, "symmetry": "B", "area_percent_of_strongest": 8, "kinetic_energy_and_motion": "Ba 61%, F 36%"}, {"frequency_cm-1": 104, "symmetry": "A", "area_percent_of_strongest": 7, "kinetic_energy_and_motion": "F 57%, Ba 39%"}, {"frequency_cm-1": 104, "symmetry": "B", "area_percent_of_strongest": 7, "kinetic_energy_and_motion": "F 61%, Ba 34%"}, {"frequency_cm-1": 108, "symmetry": "B", "area_percent_of_strongest": 3, "kinetic_energy_and_motion": "Ba 69%, F 28%"}, {"frequency_cm-1": 110, "symmetry": "A", "area_percent_of_strongest": 15, "kinetic_energy_and_motion": "F 90%"}, {"frequency_cm-1": 113, "symmetry": "B", "area_percent_of_strongest": 5, "kinetic_energy_and_motion": "F 51%, Ba 45%"}, {"frequency_cm-1": 124, "symmetry": "A", "area_percent_of_strongest": 3, "kinetic_energy_and_motion": "F 61%, Ba 33%"}, {"frequency_cm-1": 124, "symmetry": "A", "area_percent_of_strongest": 5, "kinetic_energy_and_motion": "F 72%, Ba 24%"}, {"frequency_cm-1": 134, "symmetry": "B", "area_percent_of_strongest": 6, "kinetic_energy_and_motion": "F 74%, Ba 16%"}, {"frequency_cm-1": 141, "symmetry": "A", "area_percent_of_strongest": 7, "kinetic_energy_and_motion": "F 77%, Ba 17%"}, {"frequency_cm-1": 147, "symmetry": "B", "area_percent_of_strongest": 2, "kinetic_energy_and_motion": "F 67%, Ba 23%"}, {"frequency_cm-1": 150, "symmetry": "B", "area_percent_of_strongest": 2, "kinetic_energy_and_motion": "F 78%, Ba 15%"}, {"frequency_cm-1": 155, "symmetry": "A", "area_percent_of_strongest": 9, "kinetic_energy_and_motion": "F 88%"}, {"frequency_cm-1": 163, "symmetry": "B", "area_percent_of_strongest": 2, "kinetic_energy_and_motion": "F 76%, Ba 16%"}, {"frequency_cm-1": 178, "symmetry": "A", "area_percent_of_strongest": 8, "kinetic_energy_and_motion": "F 90%"}, {"frequency_cm-1": 178, "symmetry": "B", "area_percent_of_strongest": 4, "kinetic_energy_and_motion": "F 87%"}, {"frequency_cm-1": 205, "symmetry": "A", "area_percent_of_strongest": 14, "kinetic_energy_and_motion": "F 90%"}, {"frequency_cm-1": 209, "symmetry": "B", "area_percent_of_strongest": 3, "kinetic_energy_and_motion": "F 92%"}, {"frequency_cm-1": 214, "symmetry": "A", "area_percent_of_strongest": 10, "kinetic_energy_and_motion": "F 96%"}, {"frequency_cm-1": 216, "symmetry": "B", "area_percent_of_strongest": 11, "kinetic_energy_and_motion": "F 97%"}, {"frequency_cm-1": 223, "symmetry": "A", "area_percent_of_strongest": 7, "kinetic_energy_and_motion": "F 87%"}, {"frequency_cm-1": 226, "symmetry": "B", "area_percent_of_strongest": 5, "kinetic_energy_and_motion": "F 94%"}, {"frequency_cm-1": 231, "symmetry": "A", "area_percent_of_strongest": 20, "kinetic_energy_and_motion": "F 86%"}, {"frequency_cm-1": 235, "symmetry": "B", "area_percent_of_strongest": 4, "kinetic_energy_and_motion": "F 89%"}, {"frequency_cm-1": 245, "symmetry": "A", "area_percent_of_strongest": 4, "kinetic_energy_and_motion": "F 95%"}, {"frequency_cm-1": 254, "symmetry": "B", "area_percent_of_strongest": 11, "kinetic_energy_and_motion": "F 96%"}, {"frequency_cm-1": 255, "symmetry": "A", "area_percent_of_strongest": 6, "kinetic_energy_and_motion": "F 99%"}, {"frequency_cm-1": 260, "symmetry": "B", "area_percent_of_strongest": 11, "kinetic_energy_and_motion": "F 92%"}, {"frequency_cm-1": 272, "symmetry": "A", "area_percent_of_strongest": 13, "kinetic_energy_and_motion": "F 96%"}, {"frequency_cm-1": 275, "symmetry": "B", "area_percent_of_strongest": 3, "kinetic_energy_and_motion": "F 88%"}, {"frequency_cm-1": 290, "symmetry": "B", "area_percent_of_strongest": 60, "kinetic_energy_and_motion": "F 95%"}, {"frequency_cm-1": 297, "symmetry": "A", "area_percent_of_strongest": 14, "kinetic_energy_and_motion": "F 96%"}, {"frequency_cm-1": 325, "symmetry": "A", "area_percent_of_strongest": 2, "kinetic_energy_and_motion": "F 78%, Al 22%"}, {"frequency_cm-1": 330, "symmetry": "B", "area_percent_of_strongest": 15, "kinetic_energy_and_motion": "F 76%, Al 24%"}, {"frequency_cm-1": 342, "symmetry": "A", "area_percent_of_strongest": 4, "kinetic_energy_and_motion": "F 93%"}, {"frequency_cm-1": 344, "symmetry": "B", "area_percent_of_strongest": 4, "kinetic_energy_and_motion": "F 93%"}, {"frequency_cm-1": 348, "symmetry": "B", "area_percent_of_strongest": 7, "kinetic_energy_and_motion": "F 94%"}, {"frequency_cm-1": 350, "symmetry": "A", "area_percent_of_strongest": 1, "kinetic_energy_and_motion": "F 90%"}, {"frequency_cm-1": 352, "symmetry": "B", "area_percent_of_strongest": 2, "kinetic_energy_and_motion": "F 84%, Al 15%"}, {"frequency_cm-1": 363, "symmetry": "B", "area_percent_of_strongest": 2, "kinetic_energy_and_motion": "F 98%"}, {"frequency_cm-1": 364, "symmetry": "A", "area_percent_of_strongest": 2, "kinetic_energy_and_motion": "F 92%"}, {"frequency_cm-1": 373, "symmetry": "A", "area_percent_of_strongest": 2, "kinetic_energy_and_motion": "F 83%, Al 17%"}, {"frequency_cm-1": 385, "symmetry": "A", "area_percent_of_strongest": 3, "kinetic_energy_and_motion": "F 76%, Al 24%"}, {"frequency_cm-1": 385, "symmetry": "B", "area_percent_of_strongest": 1, "kinetic_energy_and_motion": "F 79%, Al 20%"}, {"frequency_cm-1": 395, "symmetry": "B", "area_percent_of_strongest": 3, "kinetic_energy_and_motion": "F 81%, Al 18%"}, {"frequency_cm-1": 395, "symmetry": "A", "area_percent_of_strongest": 3, "kinetic_energy_and_motion": "F 81%, Al 19%"}, {"frequency_cm-1": 409, "symmetry": "A", "area_percent_of_strongest": 11, "kinetic_energy_and_motion": "F 82%, Al 17%"}, {"frequency_cm-1": 415, "symmetry": "B", "area_percent_of_strongest": 3, "kinetic_energy_and_motion": "F 83%, Al 16%"}, {"frequency_cm-1": 422, "symmetry": "B", "area_percent_of_strongest": 3, "kinetic_energy_and_motion": "F 91%"}, {"frequency_cm-1": 422, "symmetry": "A", "area_percent_of_strongest": 9, "kinetic_energy_and_motion": "F 83%, Al 16%"}, {"frequency_cm-1": 445, "symmetry": "A", "area_percent_of_strongest": 5, "kinetic_energy_and_motion": "F 97%; stretches Al–F"}, {"frequency_cm-1": 446, "symmetry": "B", "area_percent_of_strongest": 1, "kinetic_energy_and_motion": "F 92%; stretches Al–F"}, {"frequency_cm-1": 451, "symmetry": "A", "area_percent_of_strongest": 1, "kinetic_energy_and_motion": "F 92%; stretches Al–F"}, {"frequency_cm-1": 454, "symmetry": "B", "area_percent_of_strongest": 2, "kinetic_energy_and_motion": "F 95%; stretches Al–F"}, {"frequency_cm-1": 504, "symmetry": "A", "area_percent_of_strongest": 100, "kinetic_energy_and_motion": "F 81%, Al 19%; stretches Al–F"}, {"frequency_cm-1": 519, "symmetry": "B", "area_percent_of_strongest": 1, "kinetic_energy_and_motion": "F 87%; stretches Al–F"}, {"frequency_cm-1": 554, "symmetry": "A", "area_percent_of_strongest": 2, "kinetic_energy_and_motion": "F 54%, Al 46%; stretches Al–F"}, {"frequency_cm-1": 554, "symmetry": "B", "area_percent_of_strongest": 6, "kinetic_energy_and_motion": "F 55%, Al 45%; stretches Al–F"}, {"frequency_cm-1": 580, "symmetry": "A", "area_percent_of_strongest": 2, "kinetic_energy_and_motion": "F 75%, Al 25%; stretches Al–F"}, {"frequency_cm-1": 580, "symmetry": "B", "area_percent_of_strongest": 1, "kinetic_energy_and_motion": "F 75%, Al 25%; stretches Al–F"}, {"frequency_cm-1": 583, "symmetry": "A", "area_percent_of_strongest": 3, "kinetic_energy_and_motion": "Al 57%, F 43%; stretches Al–F"}, {"frequency_cm-1": 590, "symmetry": "B", "area_percent_of_strongest": 3, "kinetic_energy_and_motion": "Al 55%, F 45%; stretches Al–F"}, {"frequency_cm-1": 597, "symmetry": "B", "area_percent_of_strongest": 3, "kinetic_energy_and_motion": "F 78%, Al 22%; stretches Al–F"}, {"frequency_cm-1": 598, "symmetry": "A", "area_percent_of_strongest": 4, "kinetic_energy_and_motion": "F 80%, Al 20%; stretches Al–F"}, {"frequency_cm-1": 625, "symmetry": "A", "area_percent_of_strongest": 70, "kinetic_energy_and_motion": "F 58%, Al 42%; stretches Al–F"}, {"frequency_cm-1": 644, "symmetry": "B", "area_percent_of_strongest": 4, "kinetic_energy_and_motion": "Al 50%, F 50%; stretches Al–F"}, {"frequency_cm-1": 652, "symmetry": "A", "area_percent_of_strongest": 9, "kinetic_energy_and_motion": "Al 59%, F 41%; stretches Al–F"}, {"frequency_cm-1": 671, "symmetry": "B", "area_percent_of_strongest": 2, "kinetic_energy_and_motion": "Al 59%, F 41%; stretches Al–F"}, {"frequency_cm-1": 677, "symmetry": "A", "area_percent_of_strongest": 3, "kinetic_energy_and_motion": "Al 60%, F 40%; stretches Al–F"}, {"frequency_cm-1": 731, "symmetry": "B", "area_percent_of_strongest": 3, "kinetic_energy_and_motion": "Al 62%, F 38%; stretches Al–F"}], "optical_modes_by_where_symmetry_allows_them": {"Raman and infrared": "41A + 40B"}, "mean_electronic_permittivity": 2.21}, "ground_state": {"method": "r²SCAN", "program": "dft", "energy_above_hull_meV_per_atom": 9, "magnetic_order": "none"}, "notes_on_the_results": {"notes": ["Its lines under 50 cm⁻¹ aren't counted among the strongest, in the shares or in the efficiencies. They lie close to the laser's own line, and their areas go nearly as the inverse square of an unsure frequency. As calculated, and in percent of the strongest line above 50 cm⁻¹, the area is 68 at 42 cm⁻¹.", "The line at 625 cm⁻¹ is 70% as strong as the strongest, so the calculation's error could make them change places.", "In the vibration at 504 cm⁻¹, with the largest move of an atom taken as 0.1 Å, the first-order changes of length include −0.04 to +0.11 Å for Al–F (1.75 to 1.91 Å long, and changing most at 1.77) and −0.08 to 0.00 Å for Ba–F (2.63 to 3.09 Å long, and changing most at 2.63).", "For the three strongest lines above 50 cm⁻¹, the sites with at least 15% of the kinetic energy are: F9 (21%), F1 (21%) and F10 (18%) in the A line at 504 cm⁻¹; Al1 (24%), Al2 (19%) and F4 (15%) in the A line at 625 cm⁻¹; F6 (17%) and F4 (15%) in the B line at 290 cm⁻¹. An element's sites are numbered in the structure's order.", "Polar modes are given at their transverse frequencies, with only the Raman area that is scattered within about 15 cm⁻¹ of those. Their longitudinal and oblique waves scatter at other frequencies, up to 743 cm⁻¹, and are left out of the lines, the total and the shares.", "The remaining notes are on the crystal's structure and ground state.", "The crystal lies 9 meV per atom above another structure of this formula, a measured one (COD 1000129) in space group P2_12_12_1."]}, "run_times": {"this_property": ["r²SCAN DFPT Γ-point phonons, permittivity and Born charges with their ground state (28 atoms, 24 k-points, further k-points of its own for the field's response): 80 s on 16 vCPUs (AMD EPYC).", "r²SCAN DFPT Raman tensors and χ⁽²⁾ with their ground state (28 atoms, 18 k-points, 36-point k-mesh for the density and further k-points of its own for the field's response): 67 s on 16 vCPUs (AMD EPYC).", "Together these used 39 vCPU-minutes."]}}